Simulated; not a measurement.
{"property": "hyperfine couplings of a paramagnetic defect, as ESR and ENDOR would see them", "host": "bixbyite In₂O₃", "formula": "In2O3", "defect": "Ga on a site of In next to N on a site of O", "symbol": "Ga_In–N_O", "charge": 2, "spin_S": "1/2", "lies_on": "site 2 of In's 2 kinds (6 O at a mean 2.19 Å in the crystal)", "method": "Every coupling is calculated by DFT, and not measured, in the plane-wave PAW program VASP 6.6.1 (a patched build), with the tensors as in Szász, Hornos, Marsman and Gali (Phys. Rev. B 88, 075202). Each is under its method's name: the screened hybrid HSE06; DD-PBE0, an unscreened hybrid with a share of 1/ε∞ = 0.232 of exact exchange (with ε∞ from r²SCAN in our DFT code); the meta-GGA r²SCAN; or the GGA PBEsol. With less exact exchange a trapped carrier tends to spread further. The cell has 160 sites, on r²SCAN's lattice from our DFT code, with one mean-value k-point, a cutoff of 405 eV and the PAW files Ga_d_GW, In_d, N and O. The starting structure and the spin came from an earlier search over sites, shapes and spins, in r²SCAN and HSE06 in our DFT code. HSE06 relaxed it at that spin, aiming at forces under 0.05 eV/Å. Each method was then made self-consistent at that one structure and spin, from HSE06's orbitals. To show the one k-point's error, which is probably smaller in the hybrids, PBEsol was also run on a 2×2×2 Monkhorst–Pack mesh. The contact term includes VASP's perturbative term for the core's polarisation at N and O, which VASP finds with a GGA's potential in every method. It leaves out the frozen core's polarisation at Ga and In. The calculation is scalar-relativistic, with no spin–orbit coupling, and so has no g shift and no orbital term. It has no vibrations either. Nuclear spins, moments and abundances are from EasySpin's table, after Stone (IAEA INDC(NDS)-0658 and 0650).", "lab_check": "For nuclei other than transition-metal guests' own, the method passed its check against 73 measured couplings of 45 centres: HSE06's median error in a coupling's size was 7%, with 65 within 30%. DD-PBE0's was 7%, r²SCAN's 10% and PBEsol's 19%. HSE06's median error in 16 measured quadrupole couplings' sizes was 8%, and 58 of 71 centres had the point group of their source's model. Signs weren't checked, and many of the measured values were read from abstracts or from others' tables. Another 8 measured centres have no finished calculation.", "known_error": "In tests in HSE06 on a few centres, the largest coupling of the atom with the most spin changed by up to 7% in a cell twice as large (5 centres, in SiC, AlN, Si₃N₄ and HfO₂), by up to 3% with a higher cutoff and finer grids (9 centres), and by under 1% when relaxed further (10). In the first two of those tests, weaker couplings changed by up to 11% and 6%. All of those were at the Γ point. For five more centres in smaller cells of InGaZnO₄, In₂O₃ and ZnO, three of them at a mean-value point, the higher cutoff and finer grids changed none by over 4%. In narrower gaps the spin reaches further, and the errors are larger: for Se⁺ in Si, in PBEsol, 512 sites on a mesh changed the nearest Si's coupling by about 20%, and a weaker one by over a factor of two. Each PAW file was tested on a few small radicals or free ions, against all-electron X2C in PySCF in the same functional, with the coupling's operator by our own code. Each isotope below has VASP's error in a for the worst test with s-like spin, and for the worst with pure p or d spin, whose a comes from polarisation alone, where there was such a test. Those errors are percentages of the all-electron HSE06 value, and a positive one lies on the side away from zero. With p or d spin, much of r²SCAN's and PBEsol's difference from HSE06 in a is this error in the core's treatment, so b and the atoms' spins compare the functionals more fairly. The field gradients weren't tested in that way. Quadrupole couplings of B, Zn, Ga, Ge and In may be somewhat off. Searching 61 defects again, with three times the random moves, found a lower state at 7 of their 183 stable charges (4%).", "definitions": "Couplings are for H = S·A·I, with the state's whole spin S, and include the sign of the isotope's magnetic moment. The isotropic part a is the contact term. The axial part b is half of the dipolar principal value of largest size, so an axial tensor has a + 2b along its axis and a − b across it. At g = 2, 28.0 MHz splits a line by 1 mT. Vzz is the electric field gradient's principal value of largest size, and η is |Vxx − Vyy|/|Vzz|. In the methods other than HSE06, b and Vzz are from the principal values whose axes lie nearest to HSE06's. An atom's spin is the net spin, in electrons, of all the space that is nearer to it than to any other atom, so a vacancy's is shared among its neighbours. The parts by angular momentum are those within its PAW sphere, which misses much of a diffuse orbital and can take in some of a neighbour's. Places are in Å from the defect's middle. They and the axes are in the Cartesian frame of the primitive cell below. A small v is a vacancy.", "structure_in_HSE06": {"in_words": "One Ga lies 0.43 Å from a 6-fold site of In, with 4 O at 1.91 to 2.05 Å and 1 N at 1.92 Å. One N lies between the sites, with 1 O at 1.36 Å, 1 Ga at 1.92 Å and 1 In at 2.54 Å. A 4-fold site of O is empty, 2.42 Å from the Ga and 1.21 Å from the N. Those two atoms are 1.92 Å apart.", "atoms_as_element_x_y_z_spin": ["Ga -1.29 0.30 -0.45 0.00", "N 0.61 0.32 -0.15 0.71", "O 0.99 1.09 -1.20 0.21", "O -2.01 -1.05 0.69 0.00", "O -1.96 1.68 -1.62 0.00", "O -1.65 -0.95 -2.00 0.00", "O -1.70 1.63 1.05 0.02", "In 2.02 0.44 1.95 0.00", "In -0.60 -1.91 2.12 0.00", "In 2.16 -2.30 -0.26 0.01", "O 0.62 -3.18 0.99 0.01", "O 1.02 -1.03 3.21 0.00", "O 3.33 -0.99 1.01 0.00", "O 3.10 1.82 0.69 0.00"]}, "spin_on_all_atoms_by_element": {"HSE06": {"Ga": 0.0, "In": 0.02, "N": 0.71, "O": 0.27}, "DD-PBE0": {"Ga": 0.0, "In": 0.02, "N": 0.71, "O": 0.27}, "r²SCAN": {"Ga": 0.0, "In": 0.02, "N": 0.7, "O": 0.28}, "PBEsol": {"Ga": 0.0, "In": 0.03, "N": 0.64, "O": 0.32}, "PBEsol on the mesh": {"Ga": 0.0, "In": 0.03, "N": 0.64, "O": 0.32}}, "isotopes": {"⁶⁹Ga": {"I": "3/2", "γ/2π_MHz/T": 10.248, "Q_barn": 0.171, "natural_abundance_percent": 60.108, "tests_on_radicals": {"with s-like spin": {"all_electron_a_in_HSE06_MHz": 1783, "VASP's_error_percent": {"HSE06": -1, "r²SCAN": -3, "PBEsol": 0}}, "with pure p spin": {"all_electron_a_in_HSE06_MHz": -310, "VASP's_error_percent": {"HSE06": 22, "r²SCAN": 31, "PBEsol": 5}}, "VASP's_error_in_b_in_HSE06_percent": -2}}, "¹⁴N": {"I": "1", "γ/2π_MHz/T": 3.078, "Q_barn": 0.02044, "natural_abundance_percent": 99.632, "tests_on_radicals": {"with s-like spin": {"all_electron_a_in_HSE06_MHz": 127, "VASP's_error_percent": {"HSE06": 2, "r²SCAN": 13, "PBEsol": 5}}, "with pure p spin": {"all_electron_a_in_HSE06_MHz": 26.2, "VASP's_error_percent": {"HSE06": 6, "r²SCAN": 67, "PBEsol": 22}}, "VASP's_error_in_b_in_HSE06_percent": 3}}, "¹⁷O": {"I": "5/2", "γ/2π_MHz/T": -5.774, "Q_barn": -0.0256, "natural_abundance_percent": 0.038, "tests_on_radicals": {"with s-like spin": {"all_electron_a_in_HSE06_MHz": -275, "VASP's_error_percent": {"HSE06": 3, "r²SCAN": 15, "PBEsol": 6}}, "with pure p spin": {"all_electron_a_in_HSE06_MHz": -58.8, "VASP's_error_percent": {"HSE06": 5, "r²SCAN": 69, "PBEsol": 19}}, "VASP's_error_in_b_in_HSE06_percent": 2}}, "¹¹⁵In": {"I": "9/2", "γ/2π_MHz/T": 9.386, "Q_barn": 0.77, "natural_abundance_percent": 95.71, "tests_on_radicals": {"with s-like spin": {"all_electron_a_in_HSE06_MHz": 3007, "VASP's_error_percent": {"HSE06": -3, "r²SCAN": 0, "PBEsol": 1}}, "with pure p spin": {"all_electron_a_in_HSE06_MHz": -489, "VASP's_error_percent": {"HSE06": -3, "r²SCAN": 2, "PBEsol": -2}}, "VASP's_error_in_b_in_HSE06_percent": 0}}}, "about_the_shells": "No symmetry was imposed on the runs. The approximate point group has those of the crystal's operations that keep the nearby atoms within 0.07 Å (0.2 Å in a flexible network, if its bonds match), and the main spins and their couplings within 15%, in HSE06 or on a mesh if one was run. Spins and tensors are averaged over it, since the supercell and its k-point often have less symmetry than the defect. Where they split like nuclei by more than that, the group found is too low. A shell is the nuclei of one element that lie about as far from the defect's middle and whose principal values match within about 5% of the largest, by symmetry or by chance. Its values are their mean, and its place, neighbours and axis are those of one of them. Only the defect's own atoms, those with the most spin and the most strongly coupled are given, and none that lies nearly as close to the defect's image in the next cell. The values are for one frozen structure, whose spin can be gathered on fewer atoms than ESR finds. A real centre that hops or tunnels between like distortions shows their average, and one on another of the host's sites may differ.", "approximate_point_group": "C1", "shells": [{"nucleus": "⁶⁹Ga", "count": 1, "role": "the defect's own", "place_Å": "-1.29 0.30 -0.45", "from_the_nearest_atom_with_the_most_spin_Å": 1.92, "neighbours": "4 O at 1.91 to 2.05 Å and 1 N at 1.92 Å", "spin_on_each_atom": {"HSE06": -0.001, "DD-PBE0": -0.001, "r²SCAN": -0.002, "PBEsol": 0.002, "PBEsol on the mesh": 0.002}, "spin_in_its_sphere_in_HSE06": {"s": -0.005, "p": -0.005, "d": 0.005}, "isotropic_a_MHz": {"HSE06": -100.0, "DD-PBE0": -98.1, "r²SCAN": -107, "PBEsol": -83.0, "PBEsol on the mesh": -82.1}, "axial_b_MHz": {"HSE06": 3.06, "DD-PBE0": 3.07, "r²SCAN": 3.01, "PBEsol": 3.13, "PBEsol on the mesh": 3.13}, "principal_values_in_HSE06_MHz": [-104, -102, -93.9], "axis_of_b_in_HSE06": "0.50 0.70 0.51", "quadrupole_coupling_eQVzz/h_MHz": {"HSE06": 17.1, "DD-PBE0": 17.1, "r²SCAN": 16.6, "PBEsol": 16.1, "PBEsol on the mesh": 16.2}, "η_in_HSE06": 0.89}, {"nucleus": "¹⁴N", "count": 1, "role": "the defect's own and the one with the most spin in HSE06", "place_Å": "0.61 0.32 -0.15", "neighbours": "1 O at 1.36 Å, 1 Ga at 1.92 Å and 1 In at 2.54 Å", "spin_on_each_atom": {"HSE06": 0.713, "DD-PBE0": 0.709, "r²SCAN": 0.702, "PBEsol": 0.642, "PBEsol on the mesh": 0.642}, "spin_in_its_sphere_in_HSE06": {"s": 0.02, "p": 0.466}, "isotropic_a_MHz": {"HSE06": 31.2, "DD-PBE0": 30.0, "r²SCAN": 53.0, "PBEsol": 19.9, "PBEsol on the mesh": 19.8}, "core's_part_of_a_in_HSE06_MHz": -36.3, "axial_b_MHz": {"HSE06": 35.9, "DD-PBE0": 35.7, "r²SCAN": 36.1, "PBEsol": 31.5, "PBEsol on the mesh": 31.5}, "principal_values_in_HSE06_MHz": [103, -6.33, -3.07], "axis_of_b_in_HSE06": "-0.26 0.83 0.50", "quadrupole_coupling_eQVzz/h_MHz": {"HSE06": -5.07, "DD-PBE0": -5.05, "r²SCAN": -5.06, "PBEsol": -4.47, "PBEsol on the mesh": -4.45}, "η_in_HSE06": 0.68}, {"nucleus": "¹⁷O", "count": 1, "place_Å": "0.99 1.09 -1.20", "from_the_nearest_atom_with_the_most_spin_Å": 1.36, "neighbours": "1 N at 1.36 Å and 2 In at 2.26 to 2.34 Å", "spin_on_each_atom": {"HSE06": 0.212, "DD-PBE0": 0.213, "r²SCAN": 0.212, "PBEsol": 0.229, "PBEsol on the mesh": 0.229}, "spin_in_its_sphere_in_HSE06": {"s": 0.004, "p": 0.168}, "isotropic_a_MHz": {"HSE06": -21.9, "DD-PBE0": -20.9, "r²SCAN": -37.0, "PBEsol": -10.8, "PBEsol on the mesh": -11.0}, "core's_part_of_a_in_HSE06_MHz": 30.5, "axial_b_MHz": {"HSE06": -38.2, "DD-PBE0": -38.3, "r²SCAN": -37.5, "PBEsol": -38.5, "PBEsol on the mesh": -38.5}, "principal_values_in_HSE06_MHz": [-98.4, 17.9, 14.7], "axis_of_b_in_HSE06": "-0.33 0.81 0.47", "quadrupole_coupling_eQVzz/h_MHz": {"HSE06": -11.4, "DD-PBE0": -11.4, "r²SCAN": -11.3, "PBEsol": -10.4, "PBEsol on the mesh": -10.4}, "η_in_HSE06": 0.89}, {"nucleus": "¹¹⁵In", "count": 1, "place_Å": "2.13 0.32 -3.10", "from_the_nearest_atom_with_the_most_spin_Å": 3.32, "neighbours": "6 O at 2.13 to 2.34 Å", "spin_on_each_atom": {"HSE06": 0.01, "DD-PBE0": 0.01, "r²SCAN": 0.011, "PBEsol": 0.013, "PBEsol on the mesh": 0.013}, "spin_in_its_sphere_in_HSE06": {"s": 0.003, "p": 0.005, "d": 0.004}, "isotropic_a_MHz": {"HSE06": 77.3, "DD-PBE0": 78.4, "r²SCAN": 96.1, "PBEsol": 120, "PBEsol on the mesh": 116}, "axial_b_MHz": {"HSE06": 7.68, "DD-PBE0": 7.81, "r²SCAN": 7.94, "PBEsol": 9.23, "PBEsol on the mesh": 9.18}, "principal_values_in_HSE06_MHz": [92.7, 70.0, 69.3], "axis_of_b_in_HSE06": "-0.56 0.23 0.79", "quadrupole_coupling_eQVzz/h_MHz": {"HSE06": 192, "DD-PBE0": 192, "r²SCAN": 182, "PBEsol": 186, "PBEsol on the mesh": 185}, "η_in_HSE06": 0.38}, {"nucleus": "¹¹⁵In", "count": 1, "place_Å": "2.02 0.44 1.95", "from_the_nearest_atom_with_the_most_spin_Å": 2.54, "neighbours": "5 O at 2.16 to 2.18 Å and 1 N at 2.54 Å", "spin_on_each_atom": {"HSE06": -0.002, "DD-PBE0": -0.002, "r²SCAN": -0.003, "PBEsol": -0.001, "PBEsol on the mesh": -0.001}, "spin_in_its_sphere_in_HSE06": {"s": -0.002, "p": -0.002}, "isotropic_a_MHz": {"HSE06": -59.8, "DD-PBE0": -58.7, "r²SCAN": -76.0, "PBEsol": -69.3, "PBEsol on the mesh": -71.5}, "axial_b_MHz": {"HSE06": -1.51, "DD-PBE0": -1.49, "r²SCAN": -1.78, "PBEsol": -1.45, "PBEsol on the mesh": -1.47}, "principal_values_in_HSE06_MHz": [-62.8, -59.2, -57.3], "axis_of_b_in_HSE06": "0.35 0.60 0.72", "quadrupole_coupling_eQVzz/h_MHz": {"HSE06": 168, "DD-PBE0": 167, "r²SCAN": 157, "PBEsol": 154, "PBEsol on the mesh": 155}, "η_in_HSE06": 0.69}, {"nucleus": "¹¹⁵In", "count": 1, "place_Å": "2.16 2.99 -0.80", "from_the_nearest_atom_with_the_most_spin_Å": 3.15, "neighbours": "6 O at 2.10 to 2.26 Å", "spin_on_each_atom": {"HSE06": 0.006, "DD-PBE0": 0.006, "r²SCAN": 0.006, "PBEsol": 0.007, "PBEsol on the mesh": 0.007}, "spin_in_its_sphere_in_HSE06": {"s": 0.002, "p": 0.003, "d": 0.002}, "isotropic_a_MHz": {"HSE06": 47.8, "DD-PBE0": 48.4, "r²SCAN": 55.5, "PBEsol": 62.7, "PBEsol on the mesh": 65.0}, "axial_b_MHz": {"HSE06": 5.03, "DD-PBE0": 5.1, "r²SCAN": 5.01, "PBEsol": 5.74, "PBEsol on the mesh": 5.74}, "principal_values_in_HSE06_MHz": [57.9, 43.0, 42.7], "axis_of_b_in_HSE06": "0.65 0.75 0.16", "quadrupole_coupling_eQVzz/h_MHz": {"HSE06": 193, "DD-PBE0": 193, "r²SCAN": 184, "PBEsol": 186, "PBEsol on the mesh": 186}, "η_in_HSE06": 0.42}, {"nucleus": "¹¹⁵In", "count": 1, "place_Å": "2.16 -2.30 -0.26", "from_the_nearest_atom_with_the_most_spin_Å": 3.04, "neighbours": "5 O at 2.10 to 2.17 Å", "spin_on_each_atom": {"HSE06": 0.01, "DD-PBE0": 0.01, "r²SCAN": 0.01, "PBEsol": 0.014, "PBEsol on the mesh": 0.014}, "spin_in_its_sphere_in_HSE06": {"s": -0.001, "p": 0.002, "d": 0.003}, "isotropic_a_MHz": {"HSE06": -23.0, "DD-PBE0": -22.5, "r²SCAN": -25.7, "PBEsol": 0.53, "PBEsol on the mesh": 0.98}, "axial_b_MHz": {"HSE06": 3.8, "DD-PBE0": 3.87, "r²SCAN": 3.81, "PBEsol": 4.97, "PBEsol on the mesh": 4.91}, "principal_values_in_HSE06_MHz": [-27.3, -26.3, -15.4], "axis_of_b_in_HSE06": "-0.67 0.74 0.08", "quadrupole_coupling_eQVzz/h_MHz": {"HSE06": 328, "DD-PBE0": 327, "r²SCAN": 311, "PBEsol": 311, "PBEsol on the mesh": 311}, "η_in_HSE06": 0.17}, {"nucleus": "¹⁷O", "count": 1, "place_Å": "-1.70 1.63 1.05", "from_the_nearest_atom_with_the_most_spin_Å": 2.92, "neighbours": "1 Ga at 2.05 Å and 3 In at 2.16 to 2.20 Å", "spin_on_each_atom": {"HSE06": 0.019, "DD-PBE0": 0.019, "r²SCAN": 0.022, "PBEsol": 0.026, "PBEsol on the mesh": 0.026}, "spin_in_its_sphere_in_HSE06": {"s": 0.001, "p": 0.016}, "isotropic_a_MHz": {"HSE06": -7.9, "DD-PBE0": -7.84, "r²SCAN": -9.03, "PBEsol": -7.58, "PBEsol on the mesh": -7.64}, "core's_part_of_a_in_HSE06_MHz": 2.54, "axial_b_MHz": {"HSE06": -3.33, "DD-PBE0": -3.36, "r²SCAN": -3.95, "PBEsol": -4.2, "PBEsol on the mesh": -4.21}, "principal_values_in_HSE06_MHz": [-14.6, -4.6, -4.53], "axis_of_b_in_HSE06": "0.84 -0.40 -0.36", "quadrupole_coupling_eQVzz/h_MHz": {"HSE06": -1.61, "DD-PBE0": -1.6, "r²SCAN": -1.49, "PBEsol": -1.48, "PBEsol on the mesh": -1.5}, "η_in_HSE06": 0.89}], "agreement_between_methods": {"about": "Each is against HSE06. The overlap is 1 − Σ|s − s′|/Σ(|s| + |s′|) over all atoms, and is 1 where their spins are the same. The counts and the mean are over the shells above that have a principal value of 5 MHz or more in HSE06, and the mean is of the changes' sizes, in the principal value whose axis lies nearest to that of HSE06's largest. DD-PBE0 has nearly HSE06's share of exact exchange in this host, so their agreement is little test.", "DD-PBE0": {"overlap_of_the_atoms'_spins": 1.0, "shells_with_the_same_sign_of_a": "8 of 8", "same_strongest_shell": true, "mean_change_in_the_largest_principal_value_percent": 1}, "r²SCAN": {"overlap_of_the_atoms'_spins": 0.98, "shells_with_the_same_sign_of_a": "8 of 8", "same_strongest_shell": false, "mean_change_in_the_largest_principal_value_percent": 16}, "PBEsol": {"overlap_of_the_atoms'_spins": 0.93, "shells_with_the_same_sign_of_a": "7 of 8", "same_strongest_shell": false, "mean_change_in_the_largest_principal_value_percent": 29}}, "host_crystal": {"space_group": "Ia-3", "primitive_cell_Å": ["5.0785 5.0785 5.0785", "5.0785 -5.0785 -5.0785", "-5.0785 5.0785 -5.0785"], "supercell_matrix": [[-1, 1, 0], [-1, -1, -2], [-1, -2, -1]], "nearest_image_Å": 14.4}, "run_times": ["a rough start in PBEsol or PBEsol+U, an HSE06 relaxation, and the couplings in HSE06 and then in the three other methods, and in PBEsol on a mesh, in VASP (160 atoms): 15,738 s on 32 vCPUs (Intel Xeon)."]}